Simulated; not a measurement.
{"formula": "NaMn6(P3O10)(P2O7)2", "space_group": "P2_1/m", "property": "refractive index and optical absorption", "method": {"name": "r²SCAN+U by independent particles, moved to HSE06's gap, without excitons, local fields, phonons or spin–orbit coupling", "program": "dft", "known_error": "We have no test on magnets, and in our tests on 54 other crystals with direct gaps over 1.2 eV, it missed the refractive index measured below the gap by 3% on average."}, "notes": ["In a magnet one shift for all transitions is crude, and those within an ion's own shell, which colour many such crystals, are missing.", "The onsets share the error of HSE06's gap. We have no test on such salts of divalent manganese, and in our tests on ten ionic halides without moments, to which it gave 4 to 6 eV, HSE06 was 1.1 to 2.6 eV narrower than the measured band gap.", "The remaining notes are on the crystal's structure and ground state.", "In our tests on oxides of divalent Mn or Ni, the gap in r²SCAN with a U was mostly too narrow, by up to 1.8 eV.", "r²SCAN+U can choose the wrong magnetic order, or give one to a crystal that really has none."], "caution": "The crystal's structure or ground state is in some doubt; see the notes after the results.", "structure": {"cell": {"a": 5.37, "b": 26.681, "c": 6.585, "beta": 107.34}, "sites": [["Na", "2e", 0.2301, 0.25, 0.4326], ["Mn", "4f", 0.1236, 0.6833, 0.2795], ["Mn", "4f", 0.1836, 0.5441, 0.6853], ["Mn", "4f", 0.2116, 0.0982, 0.0863], ["P", "2e", 0.4599, 0.25, 0.9132], ["P", "4f", 0.2463, 0.6679, 0.8064], ["P", "4f", 0.2884, 0.5245, 0.2048], ["P", "4f", 0.316, 0.1103, 0.6146], ["O", "2e", 0.1748, 0.25, 0.7871], ["O", "2e", 0.6464, 0.25, 0.781], ["O", "4f", 0.0673, 0.6651, 0.9473], ["O", "4f", 0.1187, 0.6943, 0.5989], ["O", "4f", 0.1265, 0.548, 0.9969], ["O", "4f", 0.1378, 0.5211, 0.367], ["O", "4f", 0.1422, 0.0956, 0.3943], ["O", "4f", 0.1545, 0.1224, 0.7651], ["O", "4f", 0.386, 0.6193, 0.7901], ["O", "4f", 0.4125, 0.0253, 0.1749], ["O", "4f", 0.4616, 0.0592, 0.7054], ["O", "4f", 0.4937, 0.6511, 0.3901], ["O", "4f", 0.4946, 0.7035, 0.9335]], "relaxed_in": "r²SCAN+U (U = 1.7 eV on Mn)", "starting_structure": "a measured one from the Crystallography Open Database"}, "values": {"refractive_index_at_long_wavelengths": 1.66, "electronic_permittivity": 2.76, "refractive_index_at_589_nm": 1.68, "refractive_index_at_589_nm_by_polarisation": {"along b": 1.67, "at 39° from c": 1.68, "at 21° from a": 1.68}, "birefringence_at_long_wavelengths": 0.015, "birefringence_at_589_nm": 0.016, "abbe_number": 67, "onset_of_direct_absorption_at_1_per_μm_eV": 6.18, "onset_above_band_gap_eV": 1.17, "onset_of_direct_absorption_at_10_per_μm_eV": 7.61, "direct_absorption_at_589_nm_per_μm": 0, "efficiency_of_an_ideal_solar_cell_0.5_μm_thick_by_direct_absorption_percent": 0.0}, "ground_state": {"method": "r²SCAN+U", "program": "dft", "energy_above_hull_meV_per_atom": 0, "magnetic_order": "antiferromagnetic", "kind_of_order_is_decided_in_this_method": false}, "notes_on_the_results": {"notes": ["Every transition is moved up by 1.05 eV, which makes the least direct gap 5.26 eV, as in HSE06. The band gap in HSE06 is 5.01 eV, and without phonons nothing is absorbed between the two.", "The transition across r²SCAN+U's least direct gap, at Γ, is forbidden or nearly so: its Kane energy 2|p|²/m is under 0.01 eV. The first transition at that point whose mean Kane energy is 1 eV or more lies 2.70 eV higher.", "Direct absorption that is under 1 per μm, but can still matter in a thick piece, begins at the least direct gap of 5.26 eV.", "Some polarisation reaches 1 per μm at 6.00 eV, and at 6.24 eV all of them do, a spread of 0.24 eV. The first polarisation lies nearly perpendicular to the ab plane and the last at 36° from a, 61° apart.", "The remaining notes are on the crystal's structure and ground state.", "The magnetic order is undecided, since the lowest states are too close to rank with confidence.", "The gap depends on the order: in r²SCAN+U and on the same k-points, another state, with a net moment of 5.0 μB per formula unit, has a gap that is 0.16 eV narrower."]}, "run_times": {"this_property": ["HSE06 single point with band energies (76 atoms, 9 k-points, bands at 1 k-point, spin-polarised): 2.2 min on 32 vCPUs (Intel Xeon).", "r²SCAN+U single point with independent-particle optics (76 atoms, 48 k-points, 24-point k-mesh for the optics, 541 bands, k·p interpolation between the k-points, spin-polarised): 6.6 min on 16 vCPUs (AMD EPYC).", "r²SCAN+U single point with independent-particle optics (76 atoms, 48 k-points, 1 k-point for the optics, 182 empty bands, spin-polarised): 13 min on 16 vCPUs (AMD EPYC).", "Together these used 6.5 vCPU-hours."]}}